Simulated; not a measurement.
{"formula": "BaSrMgAsP", "space_group": "Cmc2_1", "property": "Bader charges", "method": {"name": "r²SCAN+rVV10, with Bader's analysis of the density", "program": "our DFT code", "known_error": "In our tests on over 100 crystals, our DFT code's and VASP's mean charges of an element differed by 0.01 e in the median, and by about 0.3 e at most, in perchlorates, where our DFT code's match a calculation with all the electrons."}, "notes": ["A Bader charge is not an oxidation state: in a salt it's usually smaller, and in an alloy it also counts how the atoms share the space.", "Our own script averages the atoms' charges, and gives any maximum of the density on a bond between two like atoms of a non-metal or metalloid to those atoms.", "The remaining notes are on the crystal's structure and ground state.", "The gap in r²SCAN+rVV10 is typically 20 to 30% too narrow, by our tests."], "values": {"mean_charges_e": {"Ba": 1.25, "Sr": 1.43, "Mg": 1.55, "As": -2.05, "P": -2.19}, "mean_basin_volumes_Å3": {"Ba": 28.9, "Sr": 21.6, "Mg": 7.4, "As": 42.0, "P": 46.5}}, "structure": {"cell": {"a": 4.392, "b": 16.249, "c": 8.208}, "sites": [["Ba", "4a", 0, 0.0529, 0], ["Sr", "4a", 0, 0.2043, 0.3456], ["Mg", "4a", 0, 0.4018, 0.1406], ["As", "4a", 0, 0.4423, 0.8102], ["P", "4a", 0, 0.1774, 0.708]], "relaxed_in": "r²SCAN+rVV10", "starting_structure": "a calculated one from the Open Quantum Materials Database"}, "ground_state": {"method": "r²SCAN+rVV10", "program": "our DFT code", "energy_above_hull_meV_per_atom": 46, "magnetic_order": "none"}, "run_times": {"this_property": ["Our DFT code, r²SCAN+rVV10 single point with Bader charges (10 atoms, 144 k-points): 36 s on 4 vCPUs (AMD EPYC)."]}}